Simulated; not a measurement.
{"formula": "Rb(O2)2", "space_group": "Cmce", "property": "band gap", "method": {"name": "HSE06, without phonons or spin–orbit coupling", "program": "dft", "known_error": "In our tests HSE06 and r²SCAN disagreed on which magnets are half-metals, as on Co₂MnSi and Co₂FeSi, and we have no test of one spin's gap against measurement."}, "notes": ["HSE06 exaggerates a metal's splitting of the spins, and can make a half-metal of one that really has no such gap, or no moments.", "The calculation keeps the crystal's symmetry, so it could miss a gap that needs orbitals or charges to order, or atoms to pair.", "The remaining notes are on the crystal's structure and ground state.", "r²SCAN can give a metal moments that are too large, or that the real one lacks, and can choose the wrong order."], "caution": "The crystal's structure or ground state is in some doubt; see the notes after the results.", "structure": {"cell": {"a": 7.799, "b": 6.169, "c": 7.866}, "sites": [["Rb", "4a", 0, 0, 0], ["O", "16g", 0.1935, 0.1525, 0.3078]], "relaxed_in": "r²SCAN", "starting_structure": "a calculated one from the Alexandria database"}, "values": {"band_gap_eV": 0.0, "gap_of_one_spin_eV": 7.16, "sizes_of_the_largest_moments_within_atomic_spheres_μB": {"O": 0.46}}, "ground_state": {"method": "r²SCAN", "program": "dft", "energy_above_hull_meV_per_atom": 0, "band_gap_eV": 0.0, "magnetic_order": "ferromagnetic", "kind_of_order_is_decided_in_this_method": false}, "notes_on_the_results": {"notes": ["It is a half-metal in HSE06: the majority spin has a gap of 7.16 eV, with the Fermi level about 2.4 eV above the gap's lower edge.", "In r²SCAN it is a half-metal too.", "The remaining notes are on the crystal's structure and ground state.", "The crystal's relaxation began in space group P2_1/c with 10 atoms in the primitive cell, and ended within 0.03 Å of the higher symmetry of space group Cmce.", "The magnetic order is undecided, since the lowest states are too close to rank with confidence.", "The crystal's O₂ or O₃ groups have unpaired electrons, which r²SCAN spreads into a band. The superoxides of K, Rb and Cs are really insulators (Kováčik et al., 2012, arXiv:1206.1423), and this crystal may well be one too."]}, "run_times": {"this_property": ["HSE06 single point with band energies (10 atoms, 90 k-points, bands at 17 k-points, spin-polarised): 27 s on 16 vCPUs (AMD EPYC)."]}}